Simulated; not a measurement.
{"formula": "Ta3AsTe3", "space_group": "P6_3/m", "property": "relaxed structure and formation energy", "method": {"name": "r²SCAN", "program": "dft", "known_error": "On compounds other than oxides and halides in our tests, it missed measured formation enthalpies by 0.06 eV per atom and volumes by 1.6% on average. Its competing phases and elements may have used any of our builds. Put on one zero, their energies agreed within 0.13 meV per atom in nine of ten, but about one magnetic run in fifty ended in another state."}, "notes": ["A learned potential took the relaxation's first steps, and DFT finished it. No distortion of lower symmetry was looked for, except any that an order of spins or orbitals brings, so the crystal may be unstable against one.", "The values with spin–orbit coupling rest on a further run, with no atom moved. All the others leave it out.", "The hull is built from a list of measured and predicted phases of these elements, in the same method. Most of those were relaxed by a learned potential and then loosely by DFT, which in a few left the potential's cell as it was.", "In our tests the cohesive energies of 22 transition metals missed by 0.4 eV per atom on average, and a compound carries its elements' errors in proportion.", "The states at the Fermi level are averaged over about 0.1 eV.", "Our list of phases has no other structure of this formula, so none was compared."], "structure": {"cell": {"a": 10.44, "c": 3.543}, "sites": [["Ta", "6h", 0.5048, 0.1225, 0.25], ["As", "2c", "1/3", "2/3", 0.25], ["Te", "6h", 0.3264, 0.2748, 0.25]], "relaxed_in": "r²SCAN", "before_relaxation": {"source": "a calculated one, made by putting other elements into a structure from the Materials Project or the Crystallography Open Database and relaxing it with the learned potential PET-OMat", "space_group": "P6_3/m", "cell": {"a": 10.446, "c": 3.579}, "sites": [["Ta", "6h", 0.5023, 0.1228, 0.25], ["As", "2c", "1/3", "2/3", 0.25], ["Te", "6h", 0.328, 0.2748, 0.25]]}}, "values": {"formation_energy_eV_per_atom": -0.455, "energy_above_hull_meV_per_atom": 28, "cohesive_energy_eV_per_atom": 5.25, "band_gap_eV": 0.0, "states_at_fermi_level_per_eV_per_atom": 0.24, "unenhanced_sommerfeld_coefficient_mJ_per_K2_per_mol_of_atoms": 0.56, "density_g_per_cm3": 9.94, "volume_Å3_per_atom": 23.89, "magnetic_order": "none", "formation_energy_with_spin_orbit_eV_per_atom": -0.452, "band_gap_with_spin_orbit_eV": 0.0, "states_at_fermi_level_with_spin_orbit_per_eV_per_atom": 0.24, "dimensions_of_bonding": 3, "is_polar": false, "nearest_neighbours_Å": {"Ta–As": 2.67, "Ta–Te": 2.75}, "neighbours": {"Ta": "2 As at 2.67 Å, 4 Te (1 at 2.75, 2 at 2.80 and 1 at 2.99 Å) and 6 Ta (2 at 3.07, 2 at 3.46 and 2 at 3.54 Å) [TaAs₂Te₄ octahedron, angles 78 to 113°]", "As": "6 Ta at 2.67 Å", "Te": "4 Ta (1 at 2.75, 2 at 2.80 and 1 at 2.99 Å)"}, "lowest_mixture_of_other_formulas": [{"formula": "Ta2Te3", "space_group": "C2/m", "share_of_atoms": 0.714, "formation_energy_eV_per_atom": -0.421, "structure_is_from": "the Materials Project"}, {"formula": "TaAs", "space_group": "I4_1md", "share_of_atoms": 0.286, "formation_energy_eV_per_atom": -0.636, "structure_is_from": "the Materials Project"}], "energy_above_that_mixture_meV_per_atom": 28}, "notes_on_the_results": {"notes": ["Through its 2 As and 4 Te, Ta shares faces with 2 Ta, edges with 4 Ta, and corners with 8 Ta (Ta–As/Te–Ta 123 to 136°).", "The formation energy is relative to bcc Ta, black As (not its usual form) and trigonal Te.", "The relaxed crystal is itself among the listed phases, one built by analogy with a form of Nb₃AsTe₃.", "No lower state came from starting with parallel spins.", "It has no gap, as the valence and conduction bands overlap, by at least 0.51 eV.", "With spin–orbit coupling it has no gap, as the valence and conduction bands overlap by at least 0.36 eV. Without it there is none, as they overlap by at least 0.51 eV. The two overlaps come from different k-points, so a change in them needn't all be the coupling's."]}, "run_times": {"relaxation_and_ground_state": ["The learned potential PET-MAD, first guess at the structure, which DFT may not use (14 atoms): 17 s on 4 vCPUs (Intel Xeon).", "r²SCAN single point, 2 runs (14 atoms): 14 s (160 k-points, light settings) and 23 s (63 k-points, spin-polarised) on 4 vCPUs (AMD EPYC).", "r²SCAN single point, 3 runs (14 atoms): from 9 s (350 k-points) to 10 s (160 k-points, spin-polarised, light settings) on 16 vCPUs, summing to 28 s.", "r²SCAN relaxation, 2 runs (14 atoms, 6 steps): 17 s (176 k-points) and 19 s (350 k-points) on 16 vCPUs (AMD EPYC).", "r²SCAN single point with band energies, 4 runs (14 atoms, 176 k-points): from 12 s (bands at 21 k-points) to 33 s (bands at 296 k-points) on 16 vCPUs (AMD EPYC), summing to 77 s.", "r²SCAN single point with density of states (14 atoms, 72 k-points, 576-point k-mesh for the density of states): 17 s on 16 vCPUs (Intel Xeon).", "r²SCAN+SOC single point with density of states (14 atoms, 72 k-points, 576-point k-mesh for the density of states): 40 s on 16 vCPUs (AMD EPYC).", "r²SCAN+SOC single point with band energies (14 atoms, 72 k-points, bands at 11 k-points): 12 s on 16 vCPUs (AMD EPYC).", "Together these used 60 vCPU-minutes."]}}